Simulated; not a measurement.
{"formula": "AgV3O8", "space_group": "P2_1/m", "property": "band gap", "method": {"name": "HSE06, without phonons or spin–orbit coupling, but for the values that name the coupling", "program": "dft", "known_error": "In our tests on 25 oxides of early transition metals to which it gave 2 to 4 eV, HSE06 missed the measured gap, mostly an edge of absorption, by 0.4 eV on average, and was usually too wide."}, "notes": ["HSE06's band edges were sought on its k-mesh, at points where the ground state's bands lie at or near their edges, and where its own levels pointed to a narrower gap. So a place that symmetry doesn't fix is usually taken from those bands, and is only rough.", "Coordinates of k are in the reciprocal axes of the conventional cell."], "values": {"band_gap_eV": 2.07, "gap_type": "indirect", "valence_top_at": "near k = (0.5, 0.4, 0)", "conduction_bottom_at": "zone-boundary point k = (0, 0, 0.5)", "least_direct_gap_eV": 2.11, "least_direct_gap_at": "zone-boundary point k = (0.5, 0, 0)", "band_gap_with_spin_orbit_eV": 2.04}, "structure": {"cell": {"a": 7.245, "b": 3.559, "c": 12.131, "beta": 107.24}, "sites": [["Ag", "2e", 0.1879, 0.25, 0.184], ["V", "2e", 0.6839, 0.25, 0.042], ["V", "2e", 0.7395, 0.25, 0.3078], ["V", "2e", 0.8819, 0.25, 0.5766], ["O", "2e", 0.0456, 0.25, 0.4293], ["O", "2e", 0.1772, 0.25, 0.6742], ["O", "2e", 0.3983, 0.25, 0.9592], ["O", "2e", 0.524, 0.25, 0.2218], ["O", "2e", 0.6914, 0.25, 0.4484], ["O", "2e", 0.7823, 0.25, 0.6794], ["O", "2e", 0.8024, 0.25, 0.9473], ["O", "2e", 0.855, 0.25, 0.1752]], "relaxed_in": "r²SCAN", "starting_structure": "a calculated one from the Materials Project"}, "ground_state": {"method": "r²SCAN", "program": "dft", "energy_above_hull_meV_per_atom": 0, "band_gap_eV": 0.94, "magnetic_order": "none"}, "notes_on_the_results": {"notes": ["The gap with spin–orbit coupling is HSE06's, less the 0.03 eV that the coupling takes from the gap in r²SCAN on this structure."]}, "run_times": {"this_property": ["HSE06 single point with band energies (24 atoms, 70 k-points, bands at 10 k-points): 1.8 min on 16 vCPUs (AMD EPYC).", "r²SCAN+SOC single point with band energies (24 atoms, 60 k-points, with a search for the band edges over many further k-points): 36 s on 16 vCPUs (AMD EPYC).", "Together these used 39 vCPU-minutes.", "Of these, the runs added for a study of the band edges with spin–orbit coupling (methods run: r²SCAN+SOC) used 9.6 vCPU-minutes.", "A calculation may also rest on runs that weren't added for it."]}}